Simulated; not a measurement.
{"formula": "Mg3PdO2(BO3)2", "space_group": "C2/m", "property": "refractive index and optical absorption", "method": {"name": "r²SCAN by independent particles, moved to HSE06's gap, without excitons, local fields, phonons or spin–orbit coupling", "program": "dft", "known_error": "In our tests on 54 crystals with direct gaps over 1.2 eV, it missed the refractive index measured below the gap by 3% on average, while Abbe numbers were about a quarter too high, and absorption near the edge was often only half the measured."}, "notes": ["If this gap lies between the filled and the empty d levels of Pd, excitations within that shell can absorb light far below it.", "The onsets share the error of HSE06's gap. We have no test on such crystals, and in our tests on nine compounds of Pd, Pt or Ir without moments, none an oxide, fluoride or chloride, HSE06 missed the measured gap by 0.3 eV on average, either way.", "Coordinates of k are in the reciprocal axes of the conventional cell.", "The remaining notes are on the crystal's structure and ground state.", "In our tests on compounds of Rh, Ir, Pd, Pt or Au with oxygen or a halogen, the gap in r²SCAN was typically 30 to 50% narrower than HSE06's, which may itself be too wide."], "structure": {"cell": {"a": 16.832, "b": 3.09, "c": 5.203, "beta": 90.39}, "sites": [["Mg", "2a", 0, 0, 0], ["Mg", "4i", 0.1847, 0, 0.3356], ["Pd", "2d", 0, 0.5, 0.5], ["B", "4i", 0.3508, 0, 0.1585], ["O", "4i", 0.0591, 0, 0.3428], ["O", "4i", 0.3086, 0, 0.3801], ["O", "4i", 0.3227, 0, 0.9169], ["O", "4i", 0.4362, 0, 0.1715]], "relaxed_in": "r²SCAN", "starting_structure": "a guess, made by putting other elements into another crystal's structure, and relaxing or resizing it with learned potentials"}, "values": {"refractive_index_at_long_wavelengths": 2.15, "electronic_permittivity": 4.64, "refractive_index_at_589_nm": 2.34, "refractive_index_at_589_nm_by_polarisation": {"at 42° from a": 2.21, "along b": 2.33, "at 43° from c": 2.47}, "birefringence_at_long_wavelengths": 0.175, "birefringence_at_589_nm": 0.258, "abbe_number": 6.4, "onset_of_direct_absorption_at_1_per_μm_eV": 3.07, "onset_above_band_gap_eV": 0.13, "onset_of_direct_absorption_at_10_per_μm_eV": 3.12, "direct_absorption_at_589_nm_per_μm": 0, "efficiency_of_an_ideal_solar_cell_0.5_μm_thick_by_direct_absorption_percent": 3.6}, "ground_state": {"method": "r²SCAN", "program": "dft", "energy_above_hull_meV_per_atom": 0, "magnetic_order": "none"}, "notes_on_the_results": {"notes": ["Every transition is moved up by 0.92 eV, which makes the least direct gap 3.07 eV, as in HSE06. The band gap in HSE06 is 2.93 eV, and without phonons nothing is absorbed between the two.", "The transition across r²SCAN's least direct gap, at the zone-boundary point k = (1, 0, −0.5), is allowed: its Kane energy 2|p|²/m is 1.05 eV, as a mean over polarisations.", "The polarisations' onsets lie close together: their spread, from where one reaches 1 per μm to where all do, is 0.03 eV.", "Up to 10 eV, the mean ε₂, smoothed, has peaks of 8.1 at 3.5 eV and 4.2 at 5.3 eV.", "Sunlight (AM1.5G) offers 2.3 mA/cm² above the band gap of 2.93 eV, of which a film 500 nm thick on a mirror, with no reflection at its front, absorbs 1.5 by direct transitions. With only the radiative loss of a perfect absorber with that gap, a film's efficiency would be 3.6%."]}, "run_times": {"this_property": ["HSE06 single point with band energies (14 atoms, 100 k-points, bands at 9 k-points): 30 s on 16 vCPUs (AMD EPYC).", "r²SCAN single point with independent-particle optics, 2 runs (14 atoms, 120 k-points): 14 s (1 k-point for the optics, 24 empty bands) and 7.6 min (39 empty bands) on 4 vCPUs (AMD EPYC).", "Together these used 39 vCPU-minutes."]}}